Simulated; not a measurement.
{"formula": "AgCuV2O6", "space_group": "C2/c", "property": "band gap", "method": {"name": "HSE06, without phonons or spin–orbit coupling, but for the values that name the coupling", "program": "dft", "known_error": "In our tests on nine compounds of Cu with an early transition metal, HSE06 was usually too wide, by 0.3 eV on average, and in two such oxides of Ag it was within 0.25."}, "notes": ["HSE06's band edges were sought on its k-mesh, at points where the ground state's bands lie at or near their edges, and where its own levels pointed to a narrower gap. So a place that symmetry doesn't fix is usually taken from those bands, and is only rough.", "Coordinates of k are in the reciprocal axes of the conventional cell.", "The remaining notes are on the crystal's structure and ground state.", "r²SCAN binds monovalent Cu in oxides too weakly against divalent Cu and the metal, by about 0.1 eV for each Cu atom in our test against measurement. So it makes Cu₂O unstable against CuO and Cu, though the real one is stable."], "structure": {"cell": {"a": 10.315, "b": 9.993, "c": 5.7, "beta": 111.83}, "sites": [["Ag", "4e", 0, 0.0902, 0.25], ["Cu", "4e", 0, 0.7768, 0.25], ["V", "8f", 0.1795, 0.4131, 0.2035], ["O", "8f", 0.1122, 0.2629, 0.0914], ["O", "8f", 0.1458, 0.0963, 0.6837], ["O", "8f", 0.1321, 0.4619, 0.4626]], "relaxed_in": "r²SCAN", "starting_structure": "a calculated one from the Alexandria database"}, "values": {"band_gap_eV": 2.0, "gap_type": "direct", "valence_top_at": "near k = (0.85, 0, −0.21)", "conduction_bottom_at": "near k = (0.85, 0, −0.21)", "least_direct_gap_eV": 2.0, "band_gap_with_spin_orbit_eV": 1.98}, "ground_state": {"method": "r²SCAN", "program": "dft", "energy_above_hull_meV_per_atom": 23, "band_gap_eV": 1.07, "magnetic_order": "none"}, "notes_on_the_results": {"notes": ["The valence bands are as high at a point near k = (0.94, 0, −0.38), to within 0.01 eV.", "The gap with spin–orbit coupling is HSE06's, less the 0.02 eV that the coupling takes from the gap in r²SCAN on this structure."]}, "run_times": {"this_property": ["HSE06 single point with band energies (20 atoms, 75 k-points, bands at 8 k-points): 50 s on 16 vCPUs (AMD EPYC).", "r²SCAN+SOC single point with band energies (20 atoms, 36 k-points, with a search for the band edges over many further k-points): 17 s on 16 vCPUs (AMD EPYC).", "Together these used 18 vCPU-minutes.", "Of these, the runs added for a study of the band edges with spin–orbit coupling (methods run: r²SCAN+SOC) used 4.5 vCPU-minutes.", "A calculation may also rest on runs that weren't added for it."]}}